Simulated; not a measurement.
{"formula": "PtGeSe3", "space_group": "C2/m", "property": "electronic permittivity and Born charges", "method": {"name": "HSE06 perturbation theory, with the ions held, on the structure from r²SCAN+rVV10", "program": "dft", "known_error": "In our tests of HSE06 on 19 crystals without moments, the electronic permittivity was typically 2% from the measured one, and at worst 35% too low."}, "notes": ["The indices and the reflectance, at normal incidence, hold well below the gap and above the vibrations, and the polarisability is by Clausius and Mossotti's relation. A single permittivity is a mean over directions, and the single index and the reflectance follow from the mean electronic permittivity. The principal indices are listed lowest first, and the birefringence is their spread.", "Tensors have x along a and y in the plane of a and b, and a Born tensor is that of the atom at its site's listed position, with a row for each direction of the field. An element's sites are numbered in the structure's order.", "The structure's stability wasn't tested in HSE06.", "The values leave out spin–orbit coupling."], "caution": "Some of these results are doubtful; see the notes after them.", "structure": {"cell": {"a": 14.92, "b": 3.645, "c": 9.532, "beta": 107.72}, "sites": [["Pt", "4i", 0.1195, 0, 0.4749], ["Ge", "4i", 0.4169, 0, 0.1936], ["Se", "4i", 0.1289, 0, 0.9721], ["Se", "4i", 0.3189, 0, 0.3513], ["Se", "4i", 0.4155, 0, 0.7042]], "relaxed_in": "r²SCAN+rVV10", "starting_structure": "a calculated one from the Open Quantum Materials Database"}, "values": {"electronic_permittivity": 7.84, "refractive_index": 2.8, "principal_refractive_indices": [2.543, 2.708, 3.119], "birefringence": 0.576, "reflectance_below_the_gap": 0.224, "electronic_polarisability_Å3_per_formula_unit": 20.5, "electronic_permittivity_tensor": [[6.47, 0, 0.01], [0, 9.73, 0], [0.01, 0, 7.34]], "born_charges_e": [{"site": "Pt", "mean": 0.28, "tensor": [[-0.59, 0, 0.09], [0, 1.48, 0], [0.14, 0, -0.05]]}, {"site": "Ge", "mean": 2.29, "tensor": [[1.75, 0, -0.03], [0, 2.8, 0], [0.04, 0, 2.32]]}, {"site": "Se1", "mean": -1.4, "tensor": [[-0.49, 0, -0.06], [0, -2.5, 0], [-0.12, 0, -1.21]]}, {"site": "Se2", "mean": -0.53, "tensor": [[-0.05, 0, 0.07], [0, -0.94, 0], [0.23, 0, -0.61]]}, {"site": "Se3", "mean": -0.63, "tensor": [[-0.61, 0, -0.07], [0, -0.83, 0], [-0.29, 0, -0.45]]}]}, "ground_state": {"method": "r²SCAN+rVV10", "program": "dft", "energy_above_hull_meV_per_atom": 80, "magnetic_order": "none"}, "notes_on_the_results": {"notes": ["Those differ slightly, which adds to the error of any difference between the runs, and can by itself fail a check.", "The field's first k-mesh was too coarse, so HSE06's response is from a finer one.", "Where the gap without exact exchange is narrow or closed, as it is here, HSE06's electronic permittivity can be far off.", "The remaining notes are on the crystal's structure and ground state.", "The crystal's relaxation moved far from the starting structure.", "At its size, the gap in r²SCAN+rVV10 is typically 20 to 40% too narrow, by our tests, and can be under half the real one."]}, "run_times": {"this_property": ["HSE06 single point (10 atoms, 36 k-points): 32 s on 16 vCPUs (Intel Xeon).", "HSE06 DFPT permittivity and Born charges with their ground state (10 atoms, 36 k-points): 9.1 min on 32 vCPUs (Intel Xeon).", "r²SCAN DFPT permittivity and Born charges with their ground state (10 atoms, 36 k-points): 2.1 min on 16 vCPUs (Intel Xeon).", "r²SCAN DFPT permittivity and Born charges with their ground state (10 atoms, 120 k-points, further k-points of its own for the field's response): 2.0 min on 16 vCPUs (Intel Xeon).", "HSE06 DFPT permittivity and Born charges with their ground state (10 atoms, 144 k-points, further k-points of its own for the field's response): 6.2 min on 32 vCPUs (Intel Xeon).", "Together these used 9.4 vCPU-hours."]}}